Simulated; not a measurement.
{"formula": "CoSb3", "space_group": "Im-3", "property": "sound speeds, the Debye temperature, and rough estimates of the thermal conductivity", "method": {"name": "Christoffel's equation for sound, starting from the crystal as relaxed in PBEsol", "program": "dft", "run_in": "PBEsol", "by_quantity": ["Debye temperature, longitudinal speed of sound, transverse speed of sound: PBEsol, from the elastic constants"], "in_general": "The elastic constants, from strained cells in the ground state's own method, give the speeds and the Debye temperature. Cahill's model gives the conductivity of a glass, and Slack's formula a rough one for the crystal, with no scattering calculated and the anharmonicity guessed from Poisson's ratio. In our test on 51 measured crystals, with r²SCAN's elastic constants, Slack's was typically off by a factor of 2.6, either way. The ground state's own program gives the stresses. Our own scripts fit the elastic constants to them, and apply the published formulas."}, "structure": {"cell": {"a": 8.984}, "sites": [["Co", "8c", 0.25, 0.25, 0.25], ["Sb", "24g", 0, 0.1597, 0.3333]], "relaxed_in": "PBEsol", "starting_structure": "a measured one from the Crystallography Open Database"}, "values": {"longitudinal_sound_speed_of_a_polycrystal_in_km/s": 4.83, "shear_sound_speed_of_a_polycrystal_in_km/s": 2.86, "Debye_mean_of_the_sound_speeds_in_km/s": 3.15, "highest_sound_speed_in_any_direction_in_km/s": 5.14, "lowest_sound_speed_in_any_direction_in_km/s": 2.63, "acoustic_impedance_of_a_polycrystal_in_MRayl": 37.6, "Debye_temperature_from_the_elastic_constants_in_K": 332, "least_lattice_thermal_conductivity_at_300_K_by_Cahill's_model_in_W/(m_K)": 0.68, "lattice_thermal_conductivity_at_300_K_by_Slack's_formula_in_W/(m_K)": 9.3}, "notes_on_the_results": {"notes": ["Sound, from the elastic constants by the DFT code's PBEsol: in a polycrystal 4.83 km/s lengthwise and 2.86 in shear, from a bulk modulus of 97.0 GPa, a shear modulus of 63.4 GPa and a density of 7.77 g/cm³. Its acoustic impedance is 37.6 MRayl.", "The three waves' speeds in km/s are 5.14, 2.63 and 2.63 along a. Over all directions they range from 2.63 to 5.14.", "Debye temperature: 332 K, from a mean speed of 3.15 km/s, which is over the single crystal's directions and weights the slowest waves most.", "Cahill's model gives 0.68 W/(m K) at 300 K for the conductivity that its lattice would have as a glass, which is roughly the least that it could have.", "Slack's formula gives 9.3 W/(m K) at 300 K, for 16 atoms in the primitive cell and a Grüneisen parameter of 1.42, which is only guessed from Poisson's ratio, 0.23. No scattering of phonons was calculated."]}, "run_times": {"this_calculation": ["PBEsol relaxation in a fixed cell for the elastic constants, 2 runs (16 atoms, 9×9×9 k-mesh): 3.4 min (4 steps) and 8.2 min (5 steps) on 16 vCPUs (Intel Xeon)."]}}